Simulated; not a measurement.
{"formula": "RbCaIrH6", "space_group": "F-43m", "property": "relaxed structure and formation energy", "method": {"name": "r²SCAN", "program": "dft", "known_error": "On compounds other than oxides and halides in our tests, it missed measured formation enthalpies by 0.06 eV per atom and volumes by 1.6% on average. Its competing phases and elements may have used any of our builds. Put on one zero, their energies agreed within 0.13 meV per atom in nine of ten, but about one magnetic run in fifty ended in another state."}, "notes": ["A learned potential took the relaxation's first steps, and DFT finished it. No distortion of lower symmetry was looked for, except any that an order of spins or orbitals brings, so the crystal may be unstable against one.", "The values with spin–orbit coupling rest on a further run, with no atom moved. All the others leave it out.", "The hull is built from a list of measured and predicted phases of these elements, in the same method. Most of those were relaxed by a learned potential and then loosely by DFT, which in a few left the potential's cell as it was.", "In our tests the cohesive energies of 22 transition metals missed by 0.4 eV per atom on average, and a compound carries its elements' errors in proportion.", "The formation energy leaves out zero-point energy, which matters with so much hydrogen.", "The formation energy is relative to bcc Rb, fcc Ca, fcc Ir and H₂ molecules.", "The gap in r²SCAN is typically 20 to 30% too narrow, by our tests.", "With spin–orbit coupling a gap in r²SCAN is usually too narrow, so it needn't be nearer the real one than the gap without."], "structure": {"cell": {"a": 7.733}, "sites": [["Rb", "4a", 0, 0, 0], ["Ca", "4b", 0.5, 0.5, 0.5], ["Ir", "4c", 0.25, 0.25, 0.25], ["H", "24g", 0.0334, 0.25, 0.25]], "relaxed_in": "r²SCAN", "before_relaxation": {"source": "a calculated one, made by putting other elements into a structure from the Materials Project or the Crystallography Open Database and relaxing it with the learned potential PET-OMat", "space_group": "F-43m", "cell": {"a": 7.791}, "sites": [["Rb", "4a", 0, 0, 0], ["Ca", "4b", 0.5, 0.5, 0.5], ["Ir", "4c", 0.25, 0.25, 0.25], ["H", "24g", 0.0334, 0.25, 0.25]]}}, "values": {"formation_energy_eV_per_atom": -0.54, "energy_above_hull_meV_per_atom": 70, "cohesive_energy_eV_per_atom": 3.2, "band_gap_eV": 3.45, "gap_is_direct": false, "least_direct_gap_eV": 3.48, "density_g_per_cm3": 4.65, "volume_Å3_per_atom": 12.85, "magnetic_order": "none", "formation_energy_with_spin_orbit_eV_per_atom": -0.539, "band_gap_with_spin_orbit_eV": 3.15, "least_direct_gap_with_spin_orbit_eV": 3.21, "dimensions_of_bonding": 3, "is_polar": false, "nearest_neighbours_Å": {"Ir–H": 1.67, "Ca–H": 2.75, "Rb–H": 2.75}, "neighbours": {"Rb": "12 H at 2.75 Å [RbH₁₂ cuboctahedron]", "Ca": "12 H at 2.75 Å [CaH₁₂ cuboctahedron]", "Ir": "6 H at 1.67 Å [IrH₆ octahedron]", "H": "1 Ir at 1.67 Å, 2 Rb at 2.75 Å and 2 Ca at 2.75 Å"}, "shortest_distances_of_other_pairs_Å": {"Rb–Ir": 3.35, "Ca–Ir": 3.35, "Rb–Ca": 3.87}, "lowest_mixture_of_other_formulas": [{"formula": "Ca3Ir2H12", "space_group": "P-3m1", "share_of_atoms": 0.63, "formation_energy_eV_per_atom": -0.661, "structure_is_by_analogy": true}, {"formula": "Rb3IrH6", "space_group": "Fm-3m", "share_of_atoms": 0.37, "formation_energy_eV_per_atom": -0.444, "structure_is_from": "OQMD"}], "energy_above_that_mixture_meV_per_atom": 40}, "notes_on_the_results": {"notes": ["Through its 12 H, Ca shares faces with 4 Ir, and corners with 12 Ca. Through its 6 H, Ir shares faces with 4 Ca. That count leaves out Rb.", "The crystal lies 70 meV per atom above another structure of this formula, one from our own calculations in space group P2_1/m. That structure has a formation energy of −0.610 eV per atom and 14.3 Å³ per atom, and is listed with 18 atoms in its primitive cell. On its own mesh of k-points, that structure's gap is 3.9 eV in r²SCAN.", "No moments survive from a start with parallel spins.", "The band gap is indirect, from W to X. The least direct gap lies at X."]}, "run_times": {"relaxation_and_ground_state": ["The learned potential PET-MAD, first guess at the structure, which DFT may not use (9 atoms): 10 s on 4 vCPUs (AMD EPYC).", "r²SCAN single point, 3 runs (9 atoms): from 6 s (4×4×4 k-mesh) to 8 s (7×7×7 k-mesh) on 4 vCPUs (Intel Xeon), summing to 22 s.", "r²SCAN relaxation (9 atoms, 5×5×5 k-mesh, 5 steps): 7 s on 4 vCPUs (Intel Xeon).", "r²SCAN single point with band energies, 2 runs (9 atoms, 5×5×5 k-mesh): 7 s (bands at 34 k-points) and 8 s (bands at 23 k-points) on 4 vCPUs (Intel Xeon).", "r²SCAN+SOC single point with band energies (9 atoms, 4×4×4 k-mesh, bands at 10 k-points): 9 s on 4 vCPUs (Intel Xeon).", "r²SCAN+SOC single point with band energies (9 atoms, 4×4×4 k-mesh, with a search for the band edges over many further k-points): 5 s on 16 vCPUs (Intel Xeon).", "Together these used 5.5 vCPU-minutes."]}}